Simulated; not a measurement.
{"film": "amorphous SrTiO₃", "guest": "Ni", "method": "Plane-wave PAW DFT in our DFT code, at Γ, in fixed periodic cells with one added atom of the guest. Many starts were proposed by a learned potential, and r²SCAN found every structure here, with a cutoff of 330 eV, coarse grids and a held total spin. Energies are single points at those structures, with a free spin and the program's search for lower electronic states, in r²SCAN, r²SCAN+rVV10 and PBEsol at 570 eV, and in HSE06 and DD-PBE0 at 510 eV. (The cutoffs are smooth, and the program's warnings quote their upper ends, 10% higher.) Another method may prefer another site, spin or path than r²SCAN's. DD-PBE0 is PBE0 with 1/ε∞ of exact exchange, here 0.26. A full shell with a wide gap was tested for a magnetic state only in r²SCAN. There is no spin–orbit coupling, and no thermal or zero-point term. A cell's highest filled and lowest empty Kohn–Sham levels are given where they lie at the guest, shifted for its images, which can put them outside the gap.", "cells": "The film is modelled by 6 periodic cells, with no surface, which were chosen from 8 for a low energy and a wide gap. First the learned potential PET-MAD-S 1.6 quenched them from the melt at a median rate of about 60 K/ps, with springs to keep hot anions from pairing. r²SCAN, in an earlier build of our DFT code, then aged each by keeping whichever of over 100 local disturbances lowered it, and r²SCAN+rVV10 relaxed it to zero stress. This record uses 2 of them.", "check_against_measurements": "We found no measured energy of solution or charge level to check these against. Ten ions' bonds in silica, two silicate glasses and As₂Se₃ were a mean of 3.7% from those in X-ray absorption, and mostly too long, which missed our mark of 3%. The measured ions have compensating charges nearby, which these lack, and six are in a glass of another composition.", "known_errors": "Cells scatter by a median 0.14 eV, and in 10 trials another seed's first search moved the stablest energy by a mean of 0.15 eV (each about 6% of a typical one), and at worst by 0.65 eV. In cells four times as large, 9 energies at charge +1 moved by a mean of 0.02 eV (about 1%), 16 at +2 by 0.10 eV (2%), and 10 at higher charges by 0.25 eV (5%), and at worst by 0.53 eV. About a tenth of charged sites have a potential that is centred away from the guest, and can be further off. VASP's r²SCAN, at the same structures, differed from 21 energies of solution by a mean of 0.04 eV (1.5%). A search twice as hard found a site over 0.1 eV lower for 16 of 81 charges, and ended that much higher for 3. Real films have rarer and deeper sites, and other defects, than a few small cells do, and their density may differ.", "film_alone": {"atoms_in_a_cell": {"O": 63, "Sr": 21, "Ti": 21}, "density_g_per_cm3": 4.22, "r²SCAN_permittivity_at_Γ_as_a_median_of_three_cells": {"static": 15.32, "optical": 3.8}, "gap_at_Γ_eV": {"r²SCAN": 3.57, "r²SCAN+rVV10": 3.56, "PBEsol": 3.17, "HSE06": 4.8, "DD-PBE0": 5.67}}, "definitions": "An energy of solution is that of moving one atom from its own crystal (ferromagnetic fcc Ni, relaxed in each semilocal method on a dense mesh), or from the vacuum, to the lowest site found in a cell. Any electrons go to or from the middle of that method's gap. A real contact sets another Fermi level, and each eV higher adds the charge × 1 eV, so a negative energy needn't mean that the metal dissolves. A charge is the whole cell's, and needn't be the guest's oxidation state. Its images are corrected by Kumagai and Oba's scheme. Charges from −1 to +3 were tried. A learned potential relaxed over 100 starts in a cell, in its voids and its bonds, and at each charge r²SCAN relaxed the lowest few and some others. In cell 1 r²SCAN also started from low sites found there for Ru, W and Mo. In cell 2 r²SCAN also started from low sites found there for Rh, Ir and W. The guest replaces no atom, so a slow reaction with the film could end lower. A charge has values only if r²SCAN leaves no loose electron, hole or spin in the film in at least half of the cells, though the film's own bonds may take up or give a pair of electrons. A level under 0 or over the gap lies in a band. Two of the film's atoms count as bonded up to 0.33 Å over their covalent radii's sum, unless both are Si, Ge, B or P and they share two or more N, O or C neighbours. A bond is listed as broken or made only if their distance also changes by over 0.5 Å, and a metal's contacts with metals, Si or Ge aren't listed.", "stablest_charge_at_mid-gap": {"r²SCAN": "+2", "r²SCAN+rVV10": "+2", "PBEsol": "+1", "HSE06": "+2", "DD-PBE0": "+2"}, "its_mean_energy_of_solution_eV": {"from_its_crystal": {"r²SCAN": 0.11, "r²SCAN+rVV10": 0.06, "PBEsol": 0.83}, "from_the_free_atom": {"r²SCAN": -4.48, "r²SCAN+rVV10": -4.79, "PBEsol": -4.63, "HSE06": -4.15, "DD-PBE0": -4.22}}, "references'_moments_μB": {"the_free_atom": 2.0, "an_atom_of_its_crystal": {"r²SCAN": 0.7, "r²SCAN+rVV10": 0.7, "PBEsol": 0.6}}, "mean_charge_levels_over_the_valence_edge_eV": {"r²SCAN": {"+3/+2": 0.73, "+2/+1": 2.14, "+1/0": 2.9}, "r²SCAN+rVV10": {"+3/+2": 0.73, "+2/+1": 2.14, "+1/0": 2.88}, "PBEsol": {"+3/+2": 0.86, "+2/+1": 1.37, "+1/0": 2.19}, "HSE06": {"+3/+2": 0.99, "+2/+1": 2.99, "+1/0": 4.14}, "DD-PBE0": {"+3/+2": 1.38, "+2/+1": 3.47, "+1/0": 4.63}}, "methods_agree_on": {"the_stablest_charge": false, "the_sign_from_its_crystal": true, "the_sign_from_the_free_atom": true}, "by_charge": {"0": {"mean_from_its_crystal_eV": {"r²SCAN": 1.59, "r²SCAN+rVV10": 1.52, "PBEsol": 1.43}, "mean_from_the_free_atom_eV": {"r²SCAN": -3.0, "r²SCAN+rVV10": -3.33, "PBEsol": -4.03, "HSE06": -1.82, "DD-PBE0": -1.79}, "r²SCAN_lowest_sites": {"cell 1": {"from_its_crystal_eV": 1.68, "film's_bonds_changed": "none", "neighbours_Å": "O 1.79, O 1.83", "guest's_Bader_charge_e": 0.2, "cell's_moment_μB": 0, "highest_filled_level": {"over_the_film's_valence_edge_eV": 2.52, "share_on_the_guest": 0.78}, "atoms_within_3.6_Å_of_the_guest_xyz": "O 0.28 -1.30 1.20; O -0.30 1.24 -1.31; Ti 1.31 2.14 -0.71; Ti -0.60 -0.65 2.66; O -1.43 -2.02 -1.60; Sr -2.37 1.75 0.21; O 2.74 0.83 -0.75; O 0.80 2.72 0.87; Sr 0.26 -0.77 -2.91; O -1.84 0.80 2.33; Sr 2.65 -0.06 1.68; Sr 0.60 -3.17 -0.32; O 0.67 0.42 3.32"}, "cell 2": {"from_its_crystal_eV": 1.5, "film's_bonds_changed": {"broken": {"Sr–O": 3}, "made": {"Sr–O": 2}}, "neighbours_Å": "O 1.81, O 1.85, Sr 2.99", "guest's_Bader_charge_e": 0.19, "cell's_moment_μB": 0, "highest_filled_level": {"over_the_film's_valence_edge_eV": 1.84, "share_on_the_guest": 0.79}, "atoms_within_3.6_Å_of_the_guest_xyz": "O -0.77 -1.40 0.84; O 0.96 1.35 -0.81; Ti 2.32 -0.18 -0.96; O -1.84 0.51 -1.65; Ti 1.40 2.13 1.03; Sr 1.49 -1.49 2.01; O -0.27 2.39 1.72; Sr -1.23 -1.98 -1.87; O 2.79 0.79 1.05; O 1.62 -0.73 -2.56; Sr -1.29 2.81 -0.55; O -2.82 1.35 0.71; Sr -1.80 0.69 2.72; Sr -0.05 0.93 -3.29; Ti -3.38 0.37 -0.71; O 3.01 -1.77 -0.19; Ti -2.17 -2.57 1.06; O -3.22 -1.50 -0.21"}}}, "+1": {"mean_from_its_crystal_eV": {"r²SCAN": 0.47, "r²SCAN+rVV10": 0.42, "PBEsol": 0.83}, "mean_from_the_free_atom_eV": {"r²SCAN": -4.12, "r²SCAN+rVV10": -4.43, "PBEsol": -4.63, "HSE06": -3.56, "DD-PBE0": -3.58}, "r²SCAN_lowest_sites": {"cell 1": {"from_its_crystal_eV": 0.51, "charge_correction_in_that_eV": 0.09, "film's_bonds_changed": "none", "neighbours_Å": "O 1.84, O 1.89, O 2.03, Sr 2.90, Sr 2.96", "guest's_Bader_charge_e": 0.64, "cell's_moment_μB": 1.0, "guest's_Hirshfeld_moment_μB": 0.9, "highest_filled_level": {"over_the_film's_valence_edge_eV": 1.83, "share_on_the_guest": 0.8}, "atoms_within_3.6_Å_of_the_guest_xyz": "O 0.60 -0.90 1.49; O 0.16 1.56 -1.06; O -0.87 -1.42 -1.15; Sr 0.76 -0.44 -2.76; Sr -1.95 2.17 0.52; Ti -2.35 -0.53 -1.81; Ti -0.20 -0.34 3.03; Sr 1.17 -2.84 0.05; Ti 1.76 2.52 -0.50; O -1.40 1.09 2.57; O 1.28 2.83 1.17; O 3.10 1.19 -0.49; O -3.32 0.47 -0.67"}, "cell 2": {"from_its_crystal_eV": 0.44, "charge_correction_in_that_eV": 0.1, "film's_bonds_changed": {"broken": {"Sr–O": 3, "Ti–O": 1}, "made": {"Sr–O": 2}}, "neighbours_Å": "O 1.92, O 1.96, O 2.02, O 2.05, Ti 2.40", "guest's_Bader_charge_e": 0.76, "cell's_moment_μB": 1.0, "guest's_Hirshfeld_moment_μB": 0.9, "highest_filled_level": {"over_the_film's_valence_edge_eV": 1.55, "share_on_the_guest": 0.81}, "atoms_within_3.6_Å_of_the_guest_xyz": "O 0.71 -1.07 -1.42; O -1.85 -0.64 -0.09; O -0.43 1.54 1.23; O 1.73 -0.06 1.10; Ti 0.35 -0.33 2.35; Ti -2.19 0.78 1.09; O 0.73 1.74 -2.29; Ti 1.11 0.00 -2.86; O -1.62 -0.32 2.73; Sr -0.32 3.32 -0.43; O -2.79 1.91 -0.36; O 0.54 -2.13 2.70; Sr -1.89 -2.95 -0.55"}}}, "+2": {"mean_from_its_crystal_eV": {"r²SCAN": 0.11, "r²SCAN+rVV10": 0.06, "PBEsol": 1.04}, "mean_from_the_free_atom_eV": {"r²SCAN": -4.48, "r²SCAN+rVV10": -4.79, "PBEsol": -4.42, "HSE06": -4.15, "DD-PBE0": -4.22}, "r²SCAN_lowest_sites": {"cell 1": {"from_its_crystal_eV": 0.24, "charge_correction_in_that_eV": 0.38, "film's_bonds_changed": {"broken": {"Sr–O": 1}, "made": {"Sr–O": 1}}, "neighbours_Å": "O 1.88, O 1.92, O 2.03, O 2.04", "guest's_Bader_charge_e": 1.16, "cell's_moment_μB": 2.0, "guest's_Hirshfeld_moment_μB": 1.61, "highest_filled_level": {"over_the_film's_valence_edge_eV": 0.41, "share_on_the_guest": 0.59}, "lowest_empty_level": {"over_the_film's_valence_edge_eV": 2.33, "share_on_the_guest": 0.76}, "atoms_within_3.6_Å_of_the_guest_xyz": "O 0.37 1.37 -1.23; O 1.06 -1.02 1.22; O -1.27 0.27 1.56; O -0.66 -1.43 -1.29; Ti 0.03 -0.63 2.73; Sr -1.98 2.13 0.23; Ti -2.16 -0.64 -2.08; Sr 0.96 -0.54 -2.98; Ti 2.00 2.42 -0.73; O 1.58 2.67 0.96; Sr 1.41 -2.97 -0.21; O -3.18 0.38 -1.01; O 3.31 1.07 -0.77"}, "cell 2": {"from_its_crystal_eV": -0.02, "charge_correction_in_that_eV": 0.36, "film's_bonds_changed": "none", "neighbours_Å": "O 1.95, O 1.98, O 2.00, O 2.09, O 2.12", "guest's_Bader_charge_e": 1.22, "cell's_moment_μB": 2.0, "guest's_Hirshfeld_moment_μB": 1.61, "highest_filled_level": {"over_the_film's_valence_edge_eV": 0.04, "share_on_the_guest": 0.37}, "lowest_empty_level": {"over_the_film's_valence_edge_eV": 2.41, "share_on_the_guest": 0.7}, "atoms_within_3.6_Å_of_the_guest_xyz": "O 0.40 -1.47 -1.22; O -1.33 -1.09 0.98; O 1.45 -0.50 1.28; O 0.56 1.20 -1.62; O -0.62 1.29 1.57; Ti 0.04 -0.80 2.52; Ti 0.98 -0.40 -2.60; Ti -2.39 0.47 1.63; Sr -0.49 3.16 -0.01; O -2.98 1.31 0.04; Sr 3.50 -0.13 -0.18"}}}, "+3": {"mean_from_its_crystal_eV": {"r²SCAN": 1.16, "r²SCAN+rVV10": 1.11, "PBEsol": 1.77}, "mean_from_the_free_atom_eV": {"r²SCAN": -3.43, "r²SCAN+rVV10": -3.73, "PBEsol": -3.69, "HSE06": -2.74, "DD-PBE0": -2.76}, "r²SCAN_lowest_sites": {"cell 1": {"from_its_crystal_eV": 0.94, "charge_correction_in_that_eV": 0.69, "film's_bonds_changed": {"broken": {"Sr–O": 13}, "made": {"Sr–O": 9}}, "neighbours_Å": "O 1.80, O 1.80, O 1.85, O 1.91", "guest's_Bader_charge_e": 1.34, "cell's_moment_μB": 1.0, "guest's_Hirshfeld_moment_μB": 0.84, "lowest_empty_level": {"over_the_film's_valence_edge_eV": 0.79, "share_on_the_guest": 0.71}, "atoms_within_3.6_Å_of_the_guest_xyz": "O -1.54 0.69 -0.62; O 1.62 -0.68 0.38; O -0.01 -0.86 -1.64; O -0.10 0.75 1.75; Ti -1.53 0.19 -2.53; Ti 1.86 -2.51 -0.28; Ti -0.86 -0.42 3.00; O 0.35 -3.23 0.32; O -1.76 -1.71 2.18; Sr -1.76 -2.70 -0.87; Ti 1.47 -0.40 -3.05"}, "cell 2": {"from_its_crystal_eV": 1.38, "charge_correction_in_that_eV": 0.81, "film's_bonds_changed": {"broken": {"Sr–O": 1}}, "neighbours_Å": "O 1.84, O 1.85, O 1.92, O 1.98, O 2.01", "guest's_Bader_charge_e": 1.37, "cell's_moment_μB": 1.0, "guest's_Hirshfeld_moment_μB": 0.85, "lowest_empty_level": {"over_the_film's_valence_edge_eV": 0.81, "share_on_the_guest": 0.46}, "atoms_within_3.6_Å_of_the_guest_xyz": "O 0.34 -1.36 -1.18; O -1.20 -1.06 0.92; O -0.51 1.22 1.38; O 0.60 1.19 -1.46; O 1.49 -0.50 1.26; Ti 0.10 -0.76 2.55; Ti 1.00 -0.33 -2.58; Ti -2.40 0.47 1.59; O -2.95 1.34 0.02; Sr -0.42 3.21 -0.06; Sr 3.55 -0.07 -0.17"}}}}, "charges_with_no_value": {"−1": "In r²SCAN an electron lies in the film, away from the guest, in most or all of the cells."}, "run_times": ["the guest's starting places, by geometry alone, 2 runs: 6 to 8 s each on 4 vCPUs (AMD EPYC, AMD EPYC 9755).", "relaxations with a learned potential, and not DFT, 20 runs (106 atoms): 5 to 18 s each on one shared H100.", "relaxations at each charge, in r²SCAN at the searches' cutoff, in our DFT code, 2 runs (106 atoms): 229 to 272 s each on one H100.", "relaxations at each charge, in r²SCAN at the searches' cutoff, in our DFT code, 9 runs (106 atoms): 832 to 2,163 s each on 4 vCPUs (AMD EPYC 9755).", "relaxations of the film with the guest taken out, in r²SCAN at the searches' cutoff, in our DFT code, 4 runs (105 atoms): 323 to 867 s each on 4 vCPUs (AMD EPYC 9755).", "single points in r²SCAN, then r²SCAN+rVV10, then PBEsol, with the search for lower states, in our DFT code, 10 runs (105 to 106 atoms): 117 to 643 s each on 8 vCPUs (AMD EPYC, AMD EPYC 9755).", "single points in HSE06, then DD-PBE0, with the search for lower states, in our DFT code, 2 runs (105 atoms): 17 to 21 s each on one H200.", "single points in HSE06, then DD-PBE0, with the search for lower states, in our DFT code, 8 runs (106 atoms): 28 to 67 s each on one H100.", "the free atom in r²SCAN, in our DFT code (1 atoms): 366 s on 8 vCPUs (AMD EPYC).", "the free atom in r²SCAN+rVV10, in our DFT code (1 atoms): 402 s on 8 vCPUs (AMD EPYC).", "the free atom in PBEsol, in our DFT code (1 atoms): 344 s on 8 vCPUs (AMD EPYC).", "the free atom in HSE06, in our DFT code (1 atoms): 171 s on 8 vCPUs (AMD EPYC).", "the free atom in DD-PBE0, in our DFT code (1 atoms): 549 s on 8 vCPUs (AMD EPYC).", "the guest's own crystal, relaxed in r²SCAN, in our DFT code (1 atoms): 9 s on 8 vCPUs (AMD EPYC).", "the guest's own crystal, relaxed in r²SCAN+rVV10, in our DFT code (1 atoms): 8 s on 8 vCPUs (AMD EPYC).", "the guest's own crystal, relaxed in PBEsol, in our DFT code (1 atoms): 8 s on 8 vCPUs (AMD EPYC)."]}